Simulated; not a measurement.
{"formula": "ZrPS", "space_group": "Immm", "property": "relaxed structure and formation energy", "method": {"name": "r²SCAN", "program": "dft", "known_error": "On compounds other than oxides and halides in our tests, it missed measured formation enthalpies by 0.06 eV per atom and volumes by 1.6% on average. Its competing phases and elements may have used one too. Put on one zero, their energies agreed within 0.13 meV per atom in nine of ten, but about one magnetic run in fifty ended in another state."}, "notes": ["A learned potential took the relaxation's first steps, and DFT finished it. No distortion of lower symmetry was looked for, except any that an order of spins or orbitals brings, so the crystal may be unstable against one.", "The hull is built from a list of measured and predicted phases of these elements, in the same method. Most of those were relaxed by a learned potential and then loosely by DFT, which in a few left the potential's cell as it was.", "In our tests the cohesive energies of 22 transition metals missed by 0.4 eV per atom on average, and a compound carries its elements' errors in proportion.", "The states at the Fermi level are averaged over about 0.1 eV.", "Our list of phases has no other structure of this formula, so none was compared."], "structure": {"cell": {"a": 3.578, "b": 4.912, "c": 12.394}, "sites": [["Zr", "4i", 0, 0, 0.3661], ["P", "4g", 0, 0.2273, 0], ["S", "4j", 0.5, 0, 0.2131]], "relaxed_in": "r²SCAN", "before_relaxation": {"source": "a calculated one from the Alexandria database", "space_group": "Immm", "cell": {"a": 3.555, "b": 4.93, "c": 12.446}, "sites": [["Zr", "4i", 0, 0, 0.3664], ["P", "4g", 0, 0.2276, 0], ["S", "4j", 0.5, 0, 0.2114]]}}, "values": {"formation_energy_eV_per_atom": -1.473, "energy_above_hull_meV_per_atom": 0, "cohesive_energy_eV_per_atom": 5.48, "band_gap_eV": 0.0, "states_at_fermi_level_per_eV_per_atom": 0.17, "unenhanced_sommerfeld_coefficient_mJ_per_K2_per_mol_of_atoms": 0.4, "density_g_per_cm3": 4.7, "volume_Å3_per_atom": 18.15, "magnetic_order": "none", "dimensions_of_bonding": 3, "is_polar": false, "nearest_neighbours_Å": {"P–P": 2.23, "Zr–S": 2.61}, "neighbours": {"Zr": "4 S (2 at 2.61 and 2 at 2.64 Å), 4 P at 2.78 Å and 1 Zr at 3.32 Å", "P": "2 P at 2.23 and 2.68 Å and 4 Zr at 2.78 Å", "S": "4 Zr (2 at 2.61 and 2 at 2.64 Å)"}, "lowest_mixture_of_other_formulas": [{"formula": "ZrP2", "space_group": "Pnma", "share_of_atoms": 0.5, "formation_energy_eV_per_atom": -1.085, "structure_is_from": "the Materials Project"}, {"formula": "ZrS2", "space_group": "P-3m1", "share_of_atoms": 0.5, "formation_energy_eV_per_atom": -1.793, "structure_is_from": "the Materials Project"}], "energy_above_that_mixture_meV_per_atom": -35}, "notes_on_the_results": {"notes": ["Through its 4 P and 4 S, Zr shares faces with 3 Zr, edges with 6 Zr, and corners with 2 Zr.", "The formation energy is relative to ω-Zr (lower in r²SCAN than its usual form), black P (measured enthalpies usually start from red P or else from white P, which lies higher) and orthorhombic S₈.", "The relaxed crystal is itself among the listed phases, one from Alexandria.", "No lower state came from starting with parallel spins.", "It has no gap, as the valence and conduction bands overlap, by at least 0.36 eV."]}, "run_times": {"relaxation_and_ground_state": ["The learned potential PET-MAD, first guess at the structure, which DFT may not use (6 atoms): 11 s on 4 vCPUs (AMD EPYC).", "r²SCAN single point, 5 runs (6 atoms): from 7 s (80 k-points, spin-polarised) to 13 s (800 k-points) on 4 vCPUs (AMD EPYC), summing to 48 s.", "r²SCAN relaxation (6 atoms, 320 k-points, 7 steps): 16 s on 4 vCPUs (AMD EPYC).", "r²SCAN relaxation (6 atoms, 800 k-points, 5 steps): 10 s on 16 vCPUs (AMD EPYC).", "r²SCAN single point with band energies, 2 runs (6 atoms, 384 k-points): 8 s (bands at 306 k-points) and 13 s (bands at 1,205 k-points) on 16 vCPUs (AMD EPYC).", "r²SCAN single point with band energies, 2 runs (6 atoms, 384 k-points): 8 s (bands at 51 k-points) and 9 s (bands at 42 k-points) on 4 vCPUs (AMD EPYC).", "Together these used 14 vCPU-minutes."]}}